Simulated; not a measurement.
{"material": "Er on 6H-SiC(000-1)", "family": "contacts to silicon carbide", "design": {"semiconductor": "6H-SiC", "face": "(000-1)", "contact": "Er"}, "name": "Er on 6H-SiC(000-1)", "semiconductor": "6H-SiC", "semiconductor_face": "(000-1)", "contact": "Er", "contact_structure": "hcp", "contact_space_group": "P6_3/mmc", "spin": "none, so any magnetic order is left out", "terminating_element": null, "segregated_element": null, "method": "Periodic cells of alternating semiconductor and contact, each with two interfaces and its own orientation of the contact, which takes the strain. The learned potential PET-MAD chose each cell's endings and arrangement. Our DFT code then relaxed all but the semiconductor's middle in r²SCAN (PAW, 480 eV). A barrier joins r²SCAN's Fermi level to the bulk's HSE06 band edges through the electrostatic potential in that middle, with spin–orbit coupling in the valence edge. It is the named face's, and the interface energy is the mean of that face's and the opposite one's. The interface energy is against the bulk semiconductor and the strained contact, whose strain energy is the learned potential's, at the chemical potentials given, which are in the middle of any range that is left free, and against the pure element for any added atoms. That with no reservoir has each cell at the potentials that favour it least, of those that the two crystals allow. A relaxation has settled once its forces are under 0.12 eV/Å and the next step promises under 0.03 eV, or once they are under 0.35 eV/Å and two steps have gained under 0.03 eV.", "check_against_measurements": {"summary": "This method failed its comparison with measurements on such contacts. Against 8 published barriers of cleanly laid or reacted contacts on bare 6H-SiC, it was 0.39 eV off (root mean square), and 0.18 eV too high on average. Seven more, on oxygen-covered 3C-SiC, were 0.71 eV too low. Over all 15, the difference between two contacts was 0.51 eV off, which is worse than the 0.41 eV of predicting none, and had the right sign in only 12 of 23 pairs that differ by 0.2 eV or more. Most compounds, and interface energies, are unchecked. The calculated gaps are 0.11 to 0.14 eV under the measured ones in Hara's thesis (Kyoto University). So these values are this method's, and aren't known to be a real contact's.", "properties": {}}, "known_limit": "Where our DFT code holds a lanthanide's 4f shell in the core, it uses pslibrary's PAW files with an added f projector. That projector was set by agreement with VASP, so a repeat in VASP isn't wholly independent.", "notes": ["with one cell, the barrier is that of the arrangement found, and another search could give a different one", "on this polar face the barrier is rough, as the potential's slope in the semiconductor's middle is followed in a straight line to the face", "the 4f electrons of Er are held in the core, as for a trivalent atom", "every interface is clean and at 0 K; the search lets the outer 3 to 4 Å of each crystal mix, which for a reactive metal can take up most or all of the contact, as that may be only 11 Å thick", "the search is short and can miss the lowest arrangement, and the barriers have no image lowering or band bending", "the k-mesh is shifted to leave out the zone's centre, so states at a band's very edge aren't sampled; a negative barrier means that the Fermi level lies in the band, and its size is rough", "VASP supplied the band edges' small steps from the k-mesh to the true extrema, and the spin–orbit shift", "the learned potential was given Y in place of Er", "the search could add or remove outer atoms, so the element that meets the contact needn't be the one that usually ends this face"], "caution": "Some of these results are doubtful; see the notes after them.", "electron_barrier_eV": 1.93, "hole_barrier_eV": 0.98, "hse06_band_gap_eV": 2.91, "interface_energy_J_per_m2": 0.91, "interface_energy_with_no_reservoir_J_per_m2": 1.08, "values_are": "means over the cells", "cells_without_a_result": 0, "barrier_standard_error_eV": 0.27, "barrier_standard_error_is": "from the 0.27 eV by which such a contact's cells usually scatter", "chemical_potentials_against_the_elements_eV": {"Si": -0.36, "C": -0.36, "Er": 0.0}, "cells": [{"contact_face": "(0001)", "contact_strains_percent": [-0.9, -0.9], "area_angstrom2": 32.8, "formula": "C29Er18Si31", "electron_barrier_eV": 1.93, "hole_barrier_eV": 0.98, "interface_energy_J_per_m2": 0.91, "rough_electron_barrier_at_the_opposite_face_eV": 1.07, "k_mesh": [6, 6, 1], "largest_force_eV_per_angstrom": 0.117, "relaxation_settled": true, "thickest_mixed_layer_angstrom": 0.0, "contact_atoms": 18, "contact_atoms_over_3.6_angstrom_from_the_semiconductors": 11, "structure_from_the_learned_potential": {"lattice_angstrom": [[6.153, 0.0, 0.0], [3.077, 5.329, 0.0], [-3.424, -1.138, 37.232]], "species": ["Er", "Er", "Er", "Er", "Er", "C", "Er", "Si", "Si", "C", "C", "C", "C", "Si", "Si", "Si", "Si", "Si", "Si", "C", "C", "C", "C", "Si", "Si", "Si", "Si", "C", "C", "C", "C", "Si", "Si", "Si", "Si", "C", "C", "C", "C", "Si", "Si", "Si", "Si", "C", "C", "C", "C", "Si", "Si", "Si", "Si", "C", "C", "C", "C", "Si", "Si", "Si", "Si", "C", "C", "C", "C", "Si", "Si", "Si", "Er", "Er", "Er", "Er", "Er", "Er", "Er", "Er", "Er", "Er", "Er", "Er"], "cartesian_positions_angstrom": [[6.46, 4.679, -13.649], [6.502, 1.166, -13.65], [3.437, 2.896, -13.625], [8.574, 4.775, -10.704], [2.571, 0.992, -10.522], [3.201, 3.005, -9.75], [5.419, 2.717, -10.424], [3.098, 3.431, -7.944], [4.642, 0.872, -7.942], [3.05, 0.086, -7.258], [1.53, 2.671, -7.214], [9.199, 5.238, -7.266], [4.68, 2.653, -7.268], [1.433, 0.909, -7.869], [6.201, 3.638, -7.844], [-0.008, -0.026, -5.361], [1.536, 2.669, -5.336], [6.147, 5.358, -5.349], [4.64, 2.662, -5.36], [4.622, 0.889, -4.725], [6.156, 3.573, -4.722], [1.521, 0.888, -4.722], [3.089, 3.537, -4.721], [4.615, 0.888, -2.831], [6.153, 3.553, -2.831], [1.538, 0.888, -2.831], [3.077, 3.553, -2.831], [3.077, 1.776, -2.204], [4.615, 4.441, -2.204], [6.153, 1.776, -2.204], [7.692, 4.441, -2.204], [3.077, 1.776, -0.317], [4.615, 4.441, -0.317], [6.153, 1.776, -0.317], [7.692, 4.441, -0.317], [0.0, 0.0, 0.307], [1.538, 2.664, 0.307], [6.153, 5.329, 0.307], [4.615, 2.664, 0.307], [0.0, 0.0, 2.2], [1.538, 2.664, 2.2], [6.153, 5.329, 2.2], [4.615, 2.664, 2.2], [3.077, 1.776, 2.831], [4.615, 4.441, 2.831], [6.153, 1.776, 2.831], [7.692, 4.441, 2.831], [3.077, 1.768, 4.72], [4.619, 4.441, 4.719], [6.153, 1.775, 4.731], [7.687, 4.442, 4.719], [4.614, 0.885, 5.355], [6.153, 3.554, 5.352], [1.539, 0.884, 5.354], [3.076, 3.549, 5.333], [3.076, 3.546, 7.208], [6.153, 3.596, 7.254], [1.574, 0.863, 7.258], [4.58, 0.864, 7.261], [7.689, 2.662, 7.831], [6.154, -0.009, 7.833], [4.616, 2.664, 7.831], [3.077, -0.001, 7.926], [7.682, 2.691, 9.699], [4.624, 2.714, 9.699], [3.092, 5.25, 9.7], [3.089, 0.024, 10.434], [6.158, 1.758, 11.905], [3.079, 3.527, 11.936], [5.057, -0.0, 14.791], [5.15, 3.597, 14.797], [2.069, 1.72, 14.802], [6.141, 5.321, 17.719], [6.139, 1.772, 17.702], [3.066, 3.551, 17.708], [2.032, 1.78, 20.658], [5.121, 3.544, 20.672], [8.202, 5.337, 20.665]]}, "structure_relaxed_in_r2scan": {"lattice_angstrom": [[6.153, 0.0, 0.0], [3.077, 5.329, 0.0], [-3.373, -1.021, 36.219]], "species": ["Er", "Er", "Er", "Er", "Er", "C", "Er", "Si", "Si", "C", "C", "C", "C", "Si", "Si", "Si", "Si", "Si", "Si", "C", "C", "C", "C", "Si", "Si", "Si", "Si", "C", "C", "C", "C", "Si", "Si", "Si", "Si", "C", "C", "C", "C", "Si", "Si", "Si", "Si", "C", "C", "C", "C", "Si", "Si", "Si", "Si", "C", "C", "C", "C", "Si", "Si", "Si", "Si", "C", "C", "C", "C", "Si", "Si", "Si", "Er", "Er", "Er", "Er", "Er", "Er", "Er", "Er", "Er", "Er", "Er", "Er"], "cartesian_positions_angstrom": [[6.45, 4.597, -13.369], [6.464, 1.026, -13.436], [3.345, 2.797, -13.07], [8.804, 4.869, -10.418], [2.811, 0.783, -10.185], [3.336, 2.952, -9.762], [5.568, 2.66, -10.368], [3.131, 3.381, -7.928], [4.663, 0.887, -7.915], [3.041, 0.111, -7.282], [1.536, 2.674, -7.211], [9.191, 5.208, -7.261], [4.71, 2.655, -7.24], [1.381, 0.911, -7.85], [6.224, 3.67, -7.862], [-0.012, -0.043, -5.353], [1.537, 2.666, -5.334], [6.142, 5.368, -5.358], [4.652, 2.661, -5.347], [4.623, 0.884, -4.729], [6.164, 3.578, -4.724], [1.517, 0.884, -4.725], [3.092, 3.528, -4.718], [4.615, 0.888, -2.831], [6.153, 3.553, -2.831], [1.538, 0.888, -2.831], [3.077, 3.553, -2.831], [3.077, 1.776, -2.204], [4.615, 4.441, -2.204], [6.153, 1.776, -2.204], [7.692, 4.441, -2.204], [3.077, 1.776, -0.317], [4.615, 4.441, -0.317], [6.153, 1.776, -0.317], [7.692, 4.441, -0.317], [0.0, 0.0, 0.307], [1.538, 2.664, 0.307], [6.153, 5.329, 0.307], [4.615, 2.664, 0.307], [0.0, 0.0, 2.2], [1.538, 2.664, 2.2], [6.153, 5.329, 2.2], [4.615, 2.664, 2.2], [3.077, 1.776, 2.831], [4.615, 4.441, 2.831], [6.153, 1.776, 2.831], [7.692, 4.441, 2.831], [3.076, 1.772, 4.718], [4.619, 4.443, 4.718], [6.153, 1.776, 4.732], [7.688, 4.443, 4.718], [4.611, 0.886, 5.346], [6.154, 3.555, 5.346], [1.541, 0.886, 5.348], [3.077, 3.553, 5.325], [3.079, 3.554, 7.197], [6.153, 3.593, 7.248], [1.574, 0.866, 7.25], [4.575, 0.866, 7.247], [7.696, 2.666, 7.816], [6.15, -0.0, 7.815], [4.614, 2.665, 7.815], [3.074, -0.003, 7.932], [7.757, 2.688, 9.67], [4.572, 2.652, 9.673], [3.048, 5.309, 9.673], [3.06, -0.016, 10.418], [6.167, 1.788, 11.816], [3.081, 3.561, 11.843], [5.046, -0.002, 14.602], [5.143, 3.601, 14.61], [2.072, 1.716, 14.597], [6.136, 5.321, 17.395], [6.145, 1.773, 17.336], [3.07, 3.543, 17.366], [1.996, 1.77, 20.13], [5.13, 3.501, 20.146], [8.228, 5.356, 20.119]]}}], "notes_on_the_results": {"notes": ["the search could add or remove atoms at the chemical potentials given, as if from a reservoir, and the interface energy includes what that gained; had the two crystals been their only source, with pure elements left over, the same cells would give 1.08 J/m², or less if those elements reacted in turn", "the learned potential has this contact's own cell up to 4% from r²SCAN's, so its choice of cells, and the strain energy that the interface energy rests on, are less sure"]}, "run_times": ["structure search with the learned potential PET-MAD (78 atoms): 347 s on 16 vCPUs (AMD EPYC).", "r²SCAN relaxation in our DFT code (78 atoms): 234 s on 16 vCPUs (Intel Xeon).", "r²SCAN single point in our DFT code (78 atoms): 370 s on 16 vCPUs (Intel Xeon)."]}